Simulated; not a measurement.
{"formula": "CsZnAmTe3", "space_group": "Cmcm", "property": "orbital make-up of the electronic states", "method": {"name": "r²SCAN+rVV10, with Löwdin's projections of the states", "program": "our DFT code", "known_error": "In our tests on 61 crystals, our DFT code and VASP agreed within 0.05 eV on a centre and 1 point on a share nine times in ten, but another choice of orbitals often changes a share by 10 to 60% of itself, and typically moves a centre by 0.1 eV, or by 0.3 for an early metal's d and 0.7 for a metal's p."}, "notes": ["Our DFT code projects the states on free atoms' orbitals, made orthogonal by Löwdin's method, and our own script averages over energy, so counts and shares are approximate.", "A shell's centre is the mean energy of the middle 80% of its filled states, over all its element's atoms, and its marks are the means around their 10% and 90% points. Its count includes its share of the bonds, so a formally empty shell has one too.", "In our tests against measurement (in arXiv:1505.05245 and arXiv:2007.11150), r²SCAN put the d states of Zn and Cd 1.6 to 3.2 eV too high.", "Energies are from the Fermi level, and states are counted down to −12 eV, or −17 for Cs 5p, Zn 3d, Am 6d, Te 5s and Te 5p. A shell may have gaps between its marks, so its centre is a mean and needn't be a level. Weight in a distant band can pull a mark far out, and the centre too.", "In reality the 5f states of Am are much changed by spin–orbit coupling and by correlation, which are left out, so their figures are only a rough guide.", "Densities of states are of both spins, and are converged to about 5%, except beside narrow peaks and in dips. Those at the Fermi level are averaged over about 0.1 eV, so beside a steep edge they take in its tail.", "The empty d shell of Cs isn't projected on, though those of Ca, Sr and Ba are. So the other atoms' figures take in part of that weight, and can read up to about a fifth higher than they would beside one of those three.", "The rest of the states lies in shells that aren't named, such as most elements' outer s, or in no orbital, as between the atoms. Most metals' empty p shells aren't projected on, so their neighbours' counts and shares take in part of that weight.", "The d shell of Am is wide enough to take in part of the neighbours' states, so its weight in the filled states and at the Fermi level can be too high.", "These states are calculated without spin–orbit coupling, which would split Cs 5p and Te 5p.", "The remaining notes are on the crystal's structure and ground state.", "Nearly all the compounds of Am from which the hull is built are copies of like elements' compounds, so a missing competing phase is likelier than usual.", "A partly filled 5f shell has several states in r²SCAN, and a calculation can end in one that is up to 0.1 eV per atom above the lowest, with another gap and another ranking of the magnetic orders. In our tests, r²SCAN's volumes for metals with moments on americium ran from 4 to 15% too large. In our tests against measurement, r²SCAN bound trivalent americium too weakly, by about 0.8 eV for each Am atom, and tetravalent by 0.4. So it can make americium divalent where it really isn't.", "The ground state's moments on americium are the spins alone, without the orbital moments that spin–orbit coupling brings. In trivalent americium, the usual kind, the orbital moment cancels the spin, so americium may really have no moment.", "DFT can miss strong correlation in the 5f bands of americium, so the real states at the Fermi level may be quite different.", "r²SCAN+rVV10 can give a metal moments that are too large, or that the real one lacks, and can choose the wrong order."], "caution": "The crystal's structure or ground state is in some doubt; see the notes after the results.", "structure": {"cell": {"a": 4.45, "b": 16.568, "c": 11.908}, "sites": [["Cs", "4c", 0, 0.2581, 0.25], ["Zn", "4c", 0, 0.5408, 0.25], ["Am", "4a", 0, 0, 0], ["Te", "4c", 0, 0.9435, 0.25], ["Te", "8f", 0, 0.3749, 0.5617]], "relaxed_in": "r²SCAN+rVV10", "starting_structure": "a guess, made by putting other elements into another crystal's structure, with its cell estimated from like compounds, by learned potentials and a fit to DFT's volumes"}, "values": {"filled_shells": {"Cs 5p": {"electrons_per_atom": 6.0, "centre_eV": -8.69, "lower_mark_eV": -8.9, "upper_mark_eV": -8.6}, "Zn 3d": {"electrons_per_atom": 10.0, "centre_eV": -7.08, "lower_mark_eV": -7.2, "upper_mark_eV": -7.0}, "Am 6d": {"electrons_per_atom": 2.1, "centre_eV": null, "lower_mark_eV": null, "upper_mark_eV": -1.3}, "Am 5f": {"electrons_per_atom": 6.6, "centre_eV": -0.72, "lower_mark_eV": -1.5, "upper_mark_eV": -0.3}, "Te 5s": {"electrons_per_atom": 1.7, "centre_eV": -10.69, "lower_mark_eV": -11.2, "upper_mark_eV": -8.4}, "Te 5p": {"electrons_per_atom": 4.7, "centre_eV": -2.0, "lower_mark_eV": -3.8, "upper_mark_eV": -0.9}}, "states_at_the_fermi_level_per_eV_per_atom": 0.41, "mean_states_per_eV_per_atom_in_ranges_from_the_fermi_level": {"−1.5 to 0 eV": 1.19, "−0.3 to 0 eV": 0.56, "0 to 0.3 eV": 0.41, "0 to 1.5 eV": 0.11}, "shares_at_the_fermi_level_percent": {"Am 5f": 62, "Te 5p": 33, "Am 6d": 3, "the rest": 2}, "states_at_the_fermi_level_per_eV_per_atom_of_its_element": {"Zn 3d": 0.006, "Am 6d": 0.071, "Am 5f": 1.51, "Te 5s": 0.003, "Te 5p": 0.27}}, "ground_state": {"method": "r²SCAN+rVV10", "program": "our DFT code", "energy_above_hull_meV_per_atom": 2, "magnetic_order": "antiferromagnetic", "kind_of_order_is_decided_in_this_method": false}, "notes_on_the_results": {"notes": ["Part of Am 6d lies far down, among the s bands, which pull its lower mark down to −10.7 eV, and can pull its centre too, which comes out at −3.83 eV, so neither is given as a value.", "Within 1.5 eV of the Fermi level the density of states, per eV and atom and averaged over about 0.1 eV, is highest (2.53) at −0.60 eV. It stays above half of that from −0.88 to −0.48 eV. Unaveraged, it is under 0.002, as in a gap or a very light band, from about +0.58 to +1.63 eV.", "The remaining notes are on the crystal's structure and ground state.", "The magnetic order is undecided, since the lowest states are too close to rank with confidence.", "Spin–orbit coupling takes the ground state's density of states at the Fermi level from 0.41 to 0.51 per eV per atom."]}, "run_times": {"this_property": ["Our DFT code, r²SCAN+rVV10 single point with density of states (24 atoms, 72 k-points, 360-point k-mesh for the density of states, spin-polarised): 2.0 min on 16 vCPUs (AMD EPYC)."]}}